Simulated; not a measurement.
{"formula": "Sr2MgZnBi4", "space_group": "I-4m2", "property": "plasma frequency and Fermi velocity", "method": {"name": "r²SCAN+rVV10", "program": "The DFT code and BoltzTraP2 26.3.1", "known_error": "In our tests on 28 metals, its plasma frequencies missed the measured ones by 13% in the median and were mostly too high, most of all in the magnets Fe and FeSn, at 1.7 and 2.6 times the measured."}, "caution": "Some of these results are doubtful; see the notes after them.", "values": {"plasma_frequency_eV": null, "rms_fermi_velocity_1e5_m_per_s": null, "resistivity_times_mean_free_path_1e-16_ohm_m2": null}, "structure": {"cell": {"a": 4.546, "c": 23.491}, "sites": [["Sr", "4e", 0, 0, 0.1133], ["Mg", "2c", 0, 0.5, 0.25], ["Zn", "2d", 0, 0.5, 0.75], ["Bi", "4e", 0, 0, 0.3272], ["Bi", "4f", 0, 0.5, 0.5009]], "relaxed_in": "r²SCAN+rVV10", "starting_structure": "a calculated one from the Open Quantum Materials Database"}, "ground_state": {"method": "r²SCAN+rVV10", "program": "dft", "energy_above_hull_meV_per_atom": 10, "magnetic_order": "none"}, "notes_on_the_results": {"notes": ["The sums over the Fermi surface are at 300 K, without spin–orbit coupling. The plasma frequency is Drude's, unscreened. All electrons are taken to have one mean free path λ, which isn't calculated. Correlations that make electrons heavier are left out. The figures below failed a check, so they are only a guide, and aren't given as values.", "The plasma frequency is 4.45 eV in the ab plane and 0.70 along c, with a root mean square of 3.65. The root-mean-square velocity is 8.69 × 10⁵ m/s. On their own k-mesh, these sums have 0.21 states per eV and atom at the Fermi level.", "The resistivity times λ is 32.4 × 10⁻¹⁶ Ω m² in the ab plane and 228 along c, with a harmonic mean of 45.4.", "These figures aren't settled: between the two densest k-meshes that were used, the lowest, the middle and the highest plasma frequency differ by 0.13, 0.51 and 0.51 eV, and their root mean square by 11%.", "A check of the slopes at some points suggests that the interpolation makes the plasma frequency about 6% too low."]}, "run_times": {"this_property": ["r²SCAN+rVV10 single point with band energies (8 atoms, 243 k-points, bands at 40 k-points): 22 s on 4 vCPUs (AMD EPYC).", "r²SCAN+rVV10 single point with band energies, 17 runs (8 atoms, 243 k-points): from 8 s (bands at 218 k-points) to 77 s (bands at 2,352 k-points) on 16 vCPUs (AMD EPYC), summing to 11 min.", "BoltzTraP2, band interpolation and Boltzmann transport, 5 runs (8 atoms, 4 bands): from 3 s (40 irreducible k-points) to 17 s (1,419 irreducible k-points) on 4 vCPUs (AMD EPYC), summing to 43 s.", "BoltzTraP2, band interpolation and Boltzmann transport, 2 runs (8 atoms, 4 bands): 69 s (3,675 irreducible k-points) and 12 min (11,760 irreducible k-points) on 32 vCPUs.", "Together these used 9.8 vCPU-hours."]}}